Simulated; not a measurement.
{"case": "Cu as an interstitial at the interface of SiO₂ on 4H-SiC(0001)", "method": "The results below are calculated by density functional theory, and not measured. Each follows the name of its functional. The learned potential PET-MAD relaxed 145 starting structures. From its lowest, the roomiest holes, forms found in other regions and displacements of the best, r²SCAN in our DFT code (PAW, 500 eV, Gaussian smearing of 0.1 eV) relaxed 29 to 0.02 eV/Å on a shifted 3×3 k-mesh, and gave the listed sites' values on 6×6. The slab has a dipole correction. Its two ends are held, at the distance that PET-MAD's relaxation or else the clean cell gave, unless r²SCAN's stress across it was over 0.3 GPa and so reset that. HSE06, also in our DFT code, ran on the whole cell at r²SCAN's structures. Its value is its difference from r²SCAN on 3×3, added to r²SCAN's. Taking that on 2×2 instead moves the energies and shifts that are given by up to 0.02 eV. A site has spin only where a moment is given, but HSE06 also allows it on the others that have no wide gap. Nothing has spin–orbit coupling.", "check_against_measurements": "This method failed its check against measurements: at Si/SiO₂, r²SCAN missed six segregation energies from silicon's interior by 0.46 eV (root mean square), binding all five donors and acceptors 0.4 to 0.5 eV too weakly, and HSE06 did no better. Four energies that involve the oxide's interior put the dopant 2.5 to 4.6 eV too high there, and five potential steps missed measured changes in the band offset, mostly at unknown densities of dopant, by 1.06 eV, against 0.64 eV for guessing no change. No measurement tested the offsets themselves, which site is lowest, or any interface but SiO₂ on Si and on SiC.", "numerical_checks": "In 13 cases at insulators, r²SCAN single points in VASP came within 0.06 eV of our DFT code's for one segregation energy each and any shift, and a finer k-mesh moved those by up to 0.03 eV. A longer search found one lower site for that energy, of N by 0.18 eV, and a form of Se in Si that only a dense sheet can take.", "limits": "This is one ordered interface at 0 K, with one dopant atom in each cell. It has no steps, dislocations, vacancies, clusters or second phases, which can dominate a real sample, and nothing tests whether so much of the dopant would dissolve.", "interface": "Calculated figures here are r²SCAN's, unless another method is named. The slab has 24 Å of 4H-SiC(0001), at r²SCAN's lattice constant (a = 3.077 Å), under 14 Å of SiO₂. This is its Si face, with no excess carbon. Its top bilayer is turned against the next, so the outer C plane is on a hexagonal site. The oxide strains that face, and stretches some Si–C bonds to 1.95 Å, against 1.89 in the crystal. The crystal is polar, and the clean slab has no carriers to screen that, so an electron's energy in it rises by 0.20 eV/nm towards the oxide. A dopant's carriers can screen this field, which then adds to its shift. The oxide is one small network of SiO₄ tetrahedra, of about 2.3 g/cm³ on average, which stands in for the glass but repeats with the cell. The middle of its widest cage is about 3.1 Å from the nearest atom. No bond dangles, and hydrogen closes both outer faces. The cell has seven Si atoms that bond both to O and to the semiconductor, with which they are counted. They lie in one plane, and each has one O neighbour. It is from 192 networks that were annealed by switching bonds under a model of springs. Of the denser ones, the learned potential PET-MAD picked and annealed four of low energy, and r²SCAN's energies chose among those. A real interface has many local structures, and this is only one. It was relaxed in r²SCAN with its top free, and its outer atoms at both ends are held from then on. Two dozen coolings of 3 ps with PET-MAD, which began at 700 to 1900 K, reached no lower structure (by more than 0.015 eV, once r²SCAN had relaxed the nearest).", "definitions": "The segregation energy is that of the cell with Cu on the lowest site found at the interface, less that with it on the lowest found in one side's interior, both as an interstitial. It is negative where the dopant prefers the interface, which reaches from about 2.4 Å under the boundary to 3.6 Å over it. The boundary is the height at which 4H-SiC, below, meets SiO₂. The energies in sites count from that lowest site at the interface. Every cell is neutral and has one dopant, so in an interior too the dopants form a sheet. Its carriers can pass to the other side, 1 to 2 nm away, so that reference isn't a bulk crystal's at a set Fermi level. The shift, or potential step, is the rise that the dopant gives to the bands of SiO₂ against those of 4H-SiC, from the electrostatic potential at each side's deep atoms. It wasn't tried in place of Si, C or O, where it may lie lower.", "warnings": ["There is no value at a lower density, so how far the results are from a lone dopant's is untested.", "Some of these results are doubtful; see the notes after them."], "dopant_density_in_1e14_per_cm2": 1.74, "segregation_energy_eV": {"from the interior of 4H-SiC": {"r2SCAN": -3.21, "HSE06": -3.27}, "from the interior of SiO₂": {"r2SCAN": null, "HSE06": null}}, "potential_step_eV": {"r2SCAN": -0.23, "HSE06": -0.21}, "lowest_site_at_the_interface": {"relaxed_in": "r2SCAN", "place": "the interface", "sort": "as an interstitial", "height_over_the_boundary_A": 1.2, "neighbours": "2 O at 1.84 to 2.17 Å and 1 Si at 2.23 Å", "largest_move_of_another_atom_A": 1.0, "moment_muB": {"r2SCAN": 1.0}}, "partition_energy_eV": {"inside SiO₂ less inside 4H-SiC": {"r2SCAN": null, "HSE06": null}}, "sites": [{"relaxed_in": "r2SCAN", "place": "the interior of 4H-SiC", "sort": "as an interstitial", "height_over_the_boundary_A": -14.7, "neighbours": "4 C at 1.97 Å and 6 Si at 2.29 to 2.31 Å", "counts_as_the_interface": false, "energy_eV": {"r2SCAN": 3.21, "HSE06": 3.27}, "raises_the_upper_ends_levels_against_the_lowers_by_eV": {"r2SCAN": -0.15}}, {"relaxed_in": "r2SCAN", "place": "the interior of 4H-SiC", "sort": "as an interstitial", "height_over_the_boundary_A": -12.1, "neighbours": "3 C at 1.95 Å and 6 Si at 2.27 to 2.31 Å", "counts_as_the_interface": false, "energy_eV": {"r2SCAN": 3.34}, "raises_the_upper_ends_levels_against_the_lowers_by_eV": {"r2SCAN": -0.31}}, {"relaxed_in": "r2SCAN", "place": "the interface", "sort": "as an interstitial", "height_over_the_boundary_A": 1.2, "neighbours": "2 O at 2.07 to 2.15 Å", "moment_muB": {"r2SCAN": 0.9}, "counts_as_the_interface": true, "energy_eV": {"r2SCAN": 0.55}, "potential_step_eV": {"r2SCAN": -1.24}}, {"relaxed_in": "r2SCAN", "place": "the interface", "sort": "as an interstitial", "height_over_the_boundary_A": 1.2, "neighbours": "2 O at 1.84 to 2.17 Å and 1 Si at 2.23 Å", "largest_move_of_another_atom_A": 1.0, "moment_muB": {"r2SCAN": 1.0}, "counts_as_the_interface": true, "energy_eV": {"r2SCAN": 0.0, "HSE06": 0.0}, "potential_step_eV": {"r2SCAN": -0.23, "HSE06": -0.21}}, {"relaxed_in": "r2SCAN", "place": "the interface", "sort": "as an interstitial", "height_over_the_boundary_A": 1.5, "neighbours": "3 O at 2.03 to 2.16 Å", "counts_as_the_interface": true, "energy_eV": {"r2SCAN": 0.82}, "potential_step_eV": {"r2SCAN": -2.29}}, {"relaxed_in": "r2SCAN", "place": "the interface", "sort": "as an interstitial", "height_over_the_boundary_A": 3.1, "neighbours": "3 O at 1.92 to 2.24 Å", "counts_as_the_interface": true, "energy_eV": {"r2SCAN": 1.04}, "potential_step_eV": {"r2SCAN": null}}, {"relaxed_in": "r2SCAN", "place": "the interior of SiO₂", "sort": "as an interstitial", "height_over_the_boundary_A": 5.6, "neighbours": "1 O at 2.22 Å", "moment_muB": {"r2SCAN": 0.9}, "counts_as_the_interface": false, "energy_eV": {"r2SCAN": 0.47}, "raises_the_upper_ends_levels_against_the_lowers_by_eV": {"r2SCAN": -0.54}}, {"relaxed_in": "r2SCAN", "place": "the interior of SiO₂", "sort": "as an interstitial", "height_over_the_boundary_A": 10.3, "neighbours": "6 O at 2.86 to 3.34 Å and 2 Si at 4.02 to 4.03 Å", "moment_muB": {"r2SCAN": 1.0}, "counts_as_the_interface": false, "energy_eV": {"r2SCAN": 0.44, "HSE06": 0.04}, "raises_the_upper_ends_levels_against_the_lowers_by_eV": {"r2SCAN": -0.21}}], "change_in_an_electrons_potential_energy": {"about": "In r²SCAN, with the dopant on that lowest site: the median over the other atoms in slices of 4 Å, against the deep atoms of 4H-SiC.", "height_over_the_boundary_A": [-24, -22, -18, -14, -10, -6, -2, 2, 6, 10, 13], "eV": [0.0, 0.0, 0.0, 0.0, 0.0, 0.0, -0.06, -0.22, -0.26, -0.22, -0.19]}, "why_null": ["For r²SCAN's segregation energy from SiO₂, HSE06's segregation energy from SiO₂, r²SCAN's partition energy and HSE06's partition energy: such values for the interior of SiO₂ missed measurements by 2.5 eV or more, so the calculated energies in the oxide are given only in sites.", "For a shift in sites: the doped cell has a partly filled band or bent bands, so that the shift depends on where it's read."], "structures": {"about": "Cartesian positions in Å, both relaxed in r²SCAN. The doped one has the lowest site at the interface, and began with the dopant displaced on a site that was already among the lowest. Atoms count from 1.", "cell": [[8.1421, 0.0, 0.0], [-4.0711, 7.0513, 0.0], [0.0, 0.0, 53.0045]], "boundary_z": 31.71, "held_atoms": [127, 128, 129, 130, 131, 132, 133, 134, 135, 136, 137, 138, 139, 140, 141, 142, 143, 144, 145, 146, 147, 152, 155, 157, 167, 168, 169, 184, 185, 192, 200, 204, 209], "clean": ["Si 6.969 1.342 30.853", "Si 3.491 5.376 30.814", "Si 4.032 2.375 30.948", "Si 0.632 6.305 31.010", "Si 1.122 3.301 30.806", "Si 1.724 0.345 30.861", "Si -1.759 4.384 30.957", "C 4.659 4.025 30.287", "C 5.204 0.984 30.384", "C 1.739 4.991 30.256", "C -1.143 6.050 30.363", "C 2.331 2.001 30.229", "C -0.636 3.034 30.238", "C 4.061 7.049 30.206", "Si 4.655 4.021 28.390", "Si 5.217 0.991 28.431", "Si 1.734 5.017 28.373", "Si -1.158 6.041 28.423", "Si 2.328 2.005 28.363", "Si -0.610 3.023 28.366", "Si 4.065 7.046 28.348", "C 6.955 1.336 27.750", "C 3.482 5.356 27.740", "C 4.077 2.340 27.756", "C 0.575 6.373 27.769", "C 1.148 3.343 27.737", "C 1.749 0.322 27.743", "C -1.753 4.376 27.749", "Si 6.964 1.335 25.865", "Si 3.483 5.359 25.859", "Si 4.073 2.342 25.868", "Si 0.574 6.375 25.874", "Si 1.154 3.347 25.859", "Si 1.744 0.324 25.861", "Si -1.752 4.368 25.864", "C 2.317 6.706 25.239", "C 5.812 2.685 25.236", "C 2.902 3.680 25.236", "C 3.487 0.665 25.237", "C -0.006 4.697 25.238", "C 0.572 1.667 25.240", "C -2.916 5.702 25.230", "Si 2.319 6.708 23.346", "Si 5.811 2.682 23.345", "Si 2.903 3.685 23.345", "Si 3.486 0.665 23.345", "Si -0.005 4.697 23.346", "Si 0.575 1.671 23.347", "Si -2.914 5.702 23.342", "C 6.973 1.336 22.711", "C 3.483 5.365 22.710", "C 4.067 2.344 22.709", "C 0.576 6.373 22.709", "C 1.157 3.351 22.713", "C 1.740 0.330 22.710", "C -1.749 4.360 22.709", "Si 6.974 1.337 20.826", "Si 3.484 5.367 20.825", "Si 4.067 2.345 20.825", "Si 0.577 6.374 20.825", "Si 1.158 3.352 20.826", "Si 1.740 0.331 20.825", "Si -1.749 4.360 20.825", "C 4.648 4.024 20.198", "C 5.230 1.002 20.197", "C 1.740 5.031 20.198", "C -1.168 6.039 20.197", "C 2.322 2.009 20.198", "C -0.586 3.016 20.198", "C 4.066 7.046 20.198", "Si 4.649 4.025 18.306", "Si 5.230 1.003 18.306", "Si 1.741 5.032 18.306", "Si -1.167 6.039 18.306", "Si 2.322 2.010 18.306", "Si -0.585 3.017 18.306", "Si 4.067 7.047 18.306", "C 6.975 1.339 17.671", "C 3.486 5.368 17.671", "C 4.067 2.346 17.671", "C 0.578 6.375 17.671", "C 1.159 3.353 17.671", "C 1.741 0.331 17.671", "C -1.748 4.361 17.671", "Si 6.976 1.340 15.786", "Si 3.487 5.369 15.786", "Si 4.068 2.347 15.786", "Si 0.579 6.376 15.786", "Si 1.160 3.354 15.786", "Si 1.742 0.332 15.786", "Si -1.748 4.362 15.786", "C 2.324 6.712 15.158", "C 5.813 2.683 15.159", "C 2.905 3.690 15.159", "C 3.487 0.668 15.159", "C -0.003 4.698 15.158", "C 0.579 1.676 15.158", "C -2.911 5.705 15.159", "Si 2.325 6.714 13.267", "Si 5.814 2.684 13.267", "Si 2.906 3.692 13.267", "Si 3.488 0.670 13.267", "Si -0.002 4.699 13.267", "Si 0.580 1.677 13.267", "Si -2.910 5.706 13.267", "C 6.977 1.341 12.632", "C 3.488 5.370 12.632", "C 4.069 2.348 12.632", "C 0.580 6.378 12.632", "C 1.162 3.356 12.632", "C 1.743 0.334 12.632", "C -1.746 4.363 12.632", "Si 6.978 1.342 10.748", "Si 3.489 5.371 10.748", "Si 4.070 2.349 10.748", "Si 0.581 6.379 10.748", "Si 1.162 3.357 10.748", "Si 1.744 0.335 10.748", "Si -1.746 4.364 10.748", "C 4.652 4.028 10.119", "C 5.233 1.006 10.119", "C 1.744 5.036 10.119", "C -1.164 6.043 10.119", "C 2.326 2.014 10.119", "C -0.582 3.021 10.119", "C 4.070 7.050 10.119", "Si 4.653 4.029 8.230", "Si 5.234 1.007 8.230", "Si 1.745 5.037 8.230", "Si -1.163 6.044 8.230", "Si 2.326 2.015 8.230", "Si -0.582 3.022 8.230", "Si 0.000 0.000 8.230", "C 6.979 1.343 7.600", "C 3.489 5.372 7.600", "C 4.071 2.350 7.600", "C 0.582 6.380 7.600", "C 1.163 3.358 7.600", "C 1.745 0.336 7.600", "C -1.745 4.365 7.600", "H 6.979 1.343 6.500", "H 3.489 5.372 6.500", "H 4.071 2.350 6.500", "H 0.582 6.380 6.500", "H 1.163 3.358 6.500", "H 1.745 0.336 6.500", "H -1.745 4.365 6.500", "Si 2.563 0.728 38.638", "Si -1.927 4.699 34.192", "Si -1.188 3.222 40.634", "Si 5.130 0.750 40.092", "Si 1.075 5.121 44.798", "Si -3.069 6.797 43.094", "Si 3.057 0.269 35.656", "Si 4.075 5.127 45.480", "Si 0.881 3.168 38.466", "Si 5.266 2.321 45.052", "Si 4.109 0.319 43.062", "Si -0.133 2.640 43.527", "Si 6.067 0.109 36.012", "Si -0.469 2.518 35.672", "Si 2.620 5.672 38.613", "Si 2.238 5.508 33.497", "Si -2.927 5.690 40.315", "Si 0.506 1.630 33.084", "Si 3.608 3.040 34.085", "H 4.682 5.982 46.504", "H -0.033 5.369 45.731", "H 5.570 1.345 46.106", "O -1.750 6.455 39.523", "O 4.087 1.193 38.930", "O -1.762 4.517 32.585", "O 0.964 3.048 32.415", "O -1.464 6.823 43.211", "O 4.400 0.659 41.521", "O -0.224 3.769 39.466", "O 3.928 2.509 32.571", "O 2.598 6.550 34.653", "O 0.910 6.026 32.643", "O -2.345 4.309 40.908", "O 1.534 0.516 32.488", "O 0.241 2.743 37.068", "O 2.285 0.479 37.065", "O -1.512 2.813 44.337", "O 4.529 5.576 43.989", "O 0.378 1.120 43.651", "O 2.001 4.269 38.153", "O 3.469 5.469 32.439", "O -3.492 6.573 41.548", "O -0.336 3.011 41.977", "O 0.444 6.744 36.070", "O 4.530 3.593 45.716", "O -1.804 6.224 34.747", "O 2.324 4.043 34.214", "O -0.728 3.915 34.934", "O 4.848 3.941 34.616", "O 3.303 1.703 34.938", "O 1.051 6.228 43.601", "O 7.148 1.357 32.490", "O 2.467 5.239 45.605", "O 0.491 1.647 34.682", "O 6.319 1.827 40.148", "O 2.778 6.615 37.312", "O 4.284 1.660 43.942", "O 1.674 6.361 39.721", "O 1.541 1.866 39.154", "O 4.055 5.384 39.257", "O 6.295 1.707 35.925", "O 0.965 3.634 44.163"], "doped": ["Si 6.921 1.399 30.709", "Si 3.387 5.427 30.801", "Si 4.004 2.406 30.741", "Si 0.482 6.478 30.738", "Si 1.068 3.368 30.706", "Si 1.662 0.381 30.673", "Si -1.799 4.444 30.799", "C 4.581 4.097 30.197", "C 5.183 1.101 30.100", "C 1.649 5.077 30.177", "C -1.257 6.095 30.103", "C 2.274 2.063 30.086", "C -0.677 3.088 30.105", "C 3.981 7.086 30.099", "Si 4.587 4.084 28.262", "Si 5.176 1.069 28.215", "Si 1.669 5.083 28.255", "Si -1.237 6.091 28.219", "Si 2.268 2.065 28.208", "Si -0.662 3.076 28.220", "Si 3.996 7.091 28.217", "C 6.918 1.391 27.580", "C 3.416 5.411 27.607", "C 4.011 2.410 27.590", "C 0.517 6.431 27.605", "C 1.092 3.408 27.597", "C 1.675 0.385 27.585", "C -1.820 4.414 27.590", "Si 6.922 1.387 25.700", "Si 3.426 5.411 25.715", "Si 4.014 2.399 25.706", "Si 0.523 6.423 25.714", "Si 1.101 3.404 25.709", "Si 1.684 0.380 25.703", "Si -1.811 4.408 25.706", "C 2.268 6.756 25.083", "C 5.758 2.729 25.075", "C 2.847 3.736 25.079", "C 3.433 0.715 25.084", "C -0.062 4.746 25.083", "C 0.524 1.724 25.076", "C -2.971 5.751 25.080", "Si 2.275 6.752 23.190", "Si 5.764 2.724 23.186", "Si 2.855 3.732 23.188", "Si 3.439 0.710 23.191", "Si -0.053 4.740 23.190", "Si 0.530 1.718 23.187", "Si -2.962 5.746 23.189", "C 6.928 1.379 22.554", "C 3.438 5.409 22.553", "C 4.020 2.387 22.554", "C 0.531 6.417 22.555", "C 1.112 3.396 22.553", "C 1.695 0.372 22.555", "C -1.796 4.403 22.554", "Si 6.935 1.374 20.669", "Si 3.446 5.404 20.668", "Si 4.027 2.382 20.669", "Si 0.538 6.412 20.669", "Si 1.119 3.390 20.668", "Si 1.702 0.367 20.669", "Si -1.788 4.397 20.669", "C 4.610 4.060 20.041", "C 5.192 1.038 20.041", "C 1.702 5.068 20.041", "C -1.205 6.075 20.041", "C 2.284 2.046 20.041", "C -0.624 3.053 20.041", "C 4.029 7.082 20.041", "Si 4.618 4.055 18.150", "Si 5.199 1.033 18.150", "Si 1.710 5.062 18.150", "Si -1.198 6.070 18.150", "Si 2.291 2.040 18.150", "Si -0.617 3.048 18.150", "Si 4.036 7.077 18.150", "C 6.945 1.368 17.515", "C 3.456 5.397 17.515", "C 4.037 2.375 17.515", "C 0.548 6.404 17.515", "C 1.129 3.382 17.515", "C 1.711 0.360 17.515", "C -1.779 4.390 17.515", "Si 6.952 1.363 15.630", "Si 3.463 5.392 15.630", "Si 4.044 2.370 15.630", "Si 0.555 6.399 15.630", "Si 1.136 3.377 15.630", "Si 1.718 0.355 15.630", "Si -1.771 4.385 15.630", "C 2.301 6.734 15.002", "C 5.790 2.705 15.002", "C 2.882 3.712 15.002", "C 3.464 0.690 15.002", "C -0.026 4.720 15.002", "C 0.556 1.698 15.002", "C -2.933 5.727 15.002", "Si 2.308 6.729 13.111", "Si 5.798 2.700 13.111", "Si 2.890 3.707 13.111", "Si 3.471 0.685 13.111", "Si -0.018 4.714 13.111", "Si 0.563 1.692 13.111", "Si -2.926 5.722 13.111", "C 6.962 1.355 12.476", "C 3.473 5.385 12.476", "C 4.054 2.363 12.476", "C 0.565 6.392 12.476", "C 1.146 3.370 12.476", "C 1.728 0.348 12.476", "C -1.762 4.377 12.476", "Si 6.969 1.350 10.591", "Si 3.480 5.380 10.591", "Si 4.061 2.358 10.591", "Si 0.572 6.387 10.591", "Si 1.153 3.365 10.591", "Si 1.735 0.343 10.591", "Si -1.755 4.372 10.591", "C 4.644 4.036 9.962", "C 5.226 1.014 9.962", "C 1.736 5.043 9.962", "C -1.172 6.050 9.962", "C 2.318 2.021 9.962", "C -0.590 3.028 9.962", "C 4.062 7.058 9.962", "Si 4.653 4.029 8.074", "Si 5.234 1.007 8.074", "Si 1.745 5.037 8.074", "Si -1.163 6.044 8.074", "Si 2.326 2.015 8.074", "Si -0.582 3.022 8.074", "Si 0.000 0.000 8.074", "C 6.979 1.343 7.444", "C 3.489 5.372 7.444", "C 4.071 2.350 7.444", "C 0.582 6.380 7.444", "C 1.163 3.358 7.444", "C 1.745 0.336 7.444", "C -1.745 4.365 7.444", "H 6.979 1.343 6.344", "H 3.489 5.372 6.344", "H 4.071 2.350 6.344", "H 0.582 6.380 6.344", "H 1.163 3.358 6.344", "H 1.745 0.336 6.344", "H -1.745 4.365 6.344", "Si 2.612 0.631 38.556", "Si -1.733 4.557 34.056", "Si -1.154 3.137 40.653", "Si 5.097 0.658 40.169", "Si 1.075 5.121 44.798", "Si -3.036 6.798 43.130", "Si 3.301 0.022 35.644", "Si 4.075 5.127 45.480", "Si 0.899 3.072 38.397", "Si 5.266 2.321 45.052", "Si 4.094 0.299 43.105", "Si -0.122 2.625 43.537", "Si 6.296 -0.129 36.147", "Si -0.333 2.321 35.565", "Si 2.620 5.579 38.793", "Si 2.377 5.221 33.777", "Si -2.880 5.624 40.349", "Si 0.523 1.601 32.946", "Si 3.843 2.783 33.988", "H 4.682 5.982 46.504", "H -0.033 5.369 45.731", "H 5.570 1.345 46.106", "O -1.823 6.334 39.357", "O 4.129 1.048 38.932", "O -1.691 4.563 32.433", "O 0.981 3.035 32.311", "O -1.450 6.789 43.372", "O 4.254 0.600 41.536", "O -0.265 3.574 39.383", "O 4.044 2.277 32.417", "O 3.005 6.103 34.996", "O 0.869 5.628 33.549", "O -2.208 4.308 40.980", "O 1.538 0.483 32.319", "O 0.363 2.647 36.954", "O 2.455 0.453 36.952", "O -1.512 2.813 44.337", "O 4.529 5.576 43.989", "O 0.383 1.106 43.688", "O 1.953 4.259 38.177", "O 3.336 5.394 32.442", "O -3.345 6.604 41.552", "O -0.251 2.944 41.964", "O 0.651 6.533 36.205", "O 4.531 3.593 45.716", "O -1.645 6.025 34.762", "O 2.536 3.660 34.258", "O -0.604 3.678 34.773", "O 5.060 3.724 34.435", "O 3.684 1.323 34.704", "O 1.079 6.231 43.603", "O 7.135 1.375 32.365", "O 2.467 5.239 45.605", "O 0.613 1.476 34.541", "O 6.258 1.755 40.284", "O 2.895 6.620 37.587", "O 4.284 1.660 43.942", "O 1.666 6.254 39.905", "O 1.607 1.785 39.060", "O 3.998 5.157 39.485", "O 6.470 1.456 35.847", "O 0.965 3.634 44.163", "Cu 4.374 0.174 32.835"]}, "notes_on_the_results": {"warnings": ["The bands still bend where they're read, so that r²SCAN's shift changes by 0.09 eV across those layers."]}, "run_times": ["r²SCAN relaxation in our DFT code, 47 runs (209 to 210 atoms): 86 to 2,486 s each on 16 vCPUs (AMD EPYC).", "search of the dopant's sites with the learned potential PET-MAD (209 atoms): 501 s on 16 vCPUs (Intel Xeon).", "r²SCAN single point in our DFT code, 4 runs (210 atoms): 470 to 527 s each on 32 vCPUs (AMD EPYC).", "r²SCAN single point in our DFT code, 14 runs (209 to 210 atoms): 41 to 540 s each on 16 vCPUs (AMD EPYC).", "HSE06 single point in our DFT code, 3 runs (209 to 210 atoms): 188 to 200 s each on 32 vCPUs (AMD EPYC).", "HSE06 single point in our DFT code, 4 runs (210 atoms): 418 to 1,524 s each on 60 vCPUs (AMD EPYC, Intel Xeon).", "HSE06 single point in our DFT code (209 atoms): 134 s on 16 vCPUs (AMD EPYC).", "run in our DFT code that needed a larger machine (210 atoms): 1,075 s on 32 vCPUs (AMD EPYC).", "r²SCAN band edges of a bulk crystal in our DFT code, 2 runs (8 atoms): 5 to 8 s each on 16 vCPUs (AMD EPYC).", "HSE06 band edges of a bulk crystal in our DFT code (8 atoms): 15 s on 16 vCPUs (AMD EPYC)."]}